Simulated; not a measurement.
{"formula": "CoFeF4", "space_group": "P2_1/c", "property": "Bader charges", "method": {"name": "r²SCAN+U (U = 2.3 eV on Co and 2.5 eV on Fe), with Bader's analysis of the density", "program": "our DFT code", "known_error": "In our tests on over 100 crystals, our DFT code's and VASP's mean charges of an element differed by 0.01 e in the median, and by about 0.3 e at most, in perchlorates, where our DFT code's match a calculation with all the electrons."}, "notes": ["A Bader charge is not an oxidation state: in a salt it's usually smaller, and in an alloy it also counts how the atoms share the space.", "Our own script averages the atoms' charges, and gives any maximum of the density on a bond between two like atoms of a non-metal or metalloid to those atoms.", "The remaining notes are on the crystal's structure and ground state.", "In our tests on five chlorides and bromides, the gap in r²SCAN with a U was up to 1.5 eV too narrow. We have tested no fluoride, whose gap may be several eV too narrow.", "r²SCAN+U can choose the wrong magnetic order, or give one to a crystal that really has none."], "values": {"mean_charges_e": {"Co": 1.56, "Fe": 1.61, "F": -0.79}, "mean_basin_volumes_Å3": {"Co": 9.3, "Fe": 9.8, "F": 13.1}}, "structure": {"cell": {"a": 5.72, "b": 4.688, "c": 5.713, "beta": 110.66}, "sites": [["Co", "2a", 0, 0, 0], ["Fe", "2d", 0.5, 0, 0.5], ["F", "4e", 0.1479, 0.2001, 0.3403], ["F", "4e", 0.3452, 0.6956, 0.643]], "relaxed_in": "r²SCAN+U (U = 2.3 eV on Co and 2.5 eV on Fe)", "starting_structure": "a calculated one from the Alexandria database"}, "ground_state": {"method": "r²SCAN+U", "program": "our DFT code", "energy_above_hull_meV_per_atom": 1, "magnetic_order": "antiferromagnetic"}, "run_times": {"this_property": ["Our DFT code, r²SCAN+U single point with Bader charges (12 atoms, 256 k-points, spin-polarised): 32 s on 16 vCPUs (AMD EPYC)."]}}